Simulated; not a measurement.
{"formula": "YPtZnAl2", "space_group": "I4mm", "property": "Bader charges", "method": {"name": "r²SCAN, with Bader's analysis of the density", "program": "our DFT code", "known_error": "In our tests on over 100 crystals, our DFT code's and VASP's mean charges of an element differed by 0.01 e in the median, and by about 0.3 e at most, in perchlorates, where our DFT code's match a calculation with all the electrons."}, "notes": ["A Bader charge is not an oxidation state: in a salt it's usually smaller, and in an alloy it also counts how the atoms share the space.", "Our own script averages the atoms' charges, and gives any maximum of the density on a bond between two like atoms of a non-metal or metalloid to those atoms.", "Electrons between the atoms, as in an electride, count as an atom's unless the density has a maximum there.", "The values leave out spin–orbit coupling."], "structure": {"cell": {"a": 4.116, "c": 10.894}, "sites": [["Y", "2a", 0, 0, 0], ["Pt", "2a", 0, 0, 0.374], ["Zn", "2a", 0, 0, 0.6022], ["Al", "4b", 0, 0.5, 0.2463]], "relaxed_in": "r²SCAN", "starting_structure": "a calculated one from the Open Quantum Materials Database"}, "values": {"mean_charges_e": {"Y": 1.77, "Pt": -3.21, "Zn": -1.49, "Al": 1.47}, "mean_basin_volumes_Å3": {"Y": 16.1, "Pt": 33.9, "Zn": 23.1, "Al": 9.6}}, "ground_state": {"method": "r²SCAN", "program": "our DFT code", "energy_above_hull_meV_per_atom": 58, "magnetic_order": "none"}, "run_times": {"this_property": ["Our DFT code, r²SCAN single point with Bader charges (5 atoms, 972 k-points): 14 s on 4 vCPUs (AMD EPYC)."]}}